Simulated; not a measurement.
{"formula": "AgTeF6", "space_group": "P-31c", "property": "Bader charges", "method": {"name": "r²SCAN, with Bader's analysis of the density", "program": "our DFT code", "known_error": "In our tests on over 100 crystals, our DFT code's and VASP's mean charges of an element differed by 0.01 e in the median, and by about 0.3 e at most, in perchlorates, where our DFT code's match a calculation with all the electrons."}, "notes": ["A Bader charge is not an oxidation state: in a salt it's usually smaller, and in an alloy it also counts how the atoms share the space.", "Our own script averages the atoms' charges, and gives any maximum of the density on a bond between two like atoms of a non-metal or metalloid to those atoms.", "Electrons between the atoms, as in an electride, count as an atom's unless the density has a maximum there.", "The values leave out spin–orbit coupling."], "caution": "The crystal's structure or ground state is in some doubt; see the notes after the results.", "structure": {"cell": {"a": 5.625, "c": 10.541}, "sites": [["Ag", "2c", "1/3", "2/3", 0.25], ["Te", "2b", 0, 0, 0], ["F", "12i", 0.0603, 0.3114, 0.1099]], "relaxed_in": "r²SCAN", "starting_structure": "a calculated one from the Alexandria database"}, "values": {"mean_charges_e": {"Ag": 0.99, "Te": 3.13, "F": -0.69}, "mean_basin_volumes_Å3": {"Ag": 19.0, "Te": 11.0, "F": 16.7}}, "ground_state": {"method": "r²SCAN", "program": "our DFT code", "energy_above_hull_meV_per_atom": 102, "magnetic_order": "none"}, "notes_on_the_results": {"notes": ["The basins leave out 10% of the cell, where the density is under 0.001 electrons per bohr³.", "The remaining notes are on the crystal's structure and ground state.", "In our runs, under 1% of the halogen-rich crystals that began from a measured structure were metals without moments. So the real crystal may distort, split its valences or take moments, and have a gap, though HSE06 seldom opened one in such a metal's own structure."]}, "run_times": {"this_property": ["Our DFT code, r²SCAN single point with Bader charges (16 atoms, 405 k-points): 9 s on 16 vCPUs (AMD EPYC)."]}}